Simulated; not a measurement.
{"series": "Splitting the dimer of AlFZ2, in the gas", "what_changes": "the ligand Z", "about": "These values are gathered from the members' own records, and the series may have further members that aren't given here. A pair of members is compared in the methods that have both. The methods disagree on it if two put it in opposite orders, each by more than any stated margin, and it's otherwise too close to tell if one is within that margin. Signs are counted likewise. A percentage is null where the mean size is within the margin. Agreement between methods doesn't show that they're right.", "quantities": [{"quantity": "the reaction's enthalpy at 298 K, in kJ/mol", "methods_and_checks": ["Single points, in Gaussian bases, on PBE0-D3(BJ) structures, with shared vibrational and spin–orbit terms. CCSD(T) is in a triple-zeta basis, with MP2's correction to quadruple zeta. A member may never have been made. The check that follows covers only the members that are marked as within it. On 20 measured enthalpies of splitting dimers (halides of Li, Na, K, Al, Ga, In, Sn and Fe, and Al2Me6), ωB97M-V is off by a mean of 5 kJ/mol (3.1%), and passes the marks that were set beforehand."], "members": [{"member": "AlH2F (Z = H)", "note": "The dimer is bridged by 2 F.", "ωB97M-V": 180.6, "PBE0-D3(BJ)": 178.8, "r²SCAN-D4": 188.3, "ωB97M(2)": 178.0, "CCSD(T)": 184.4}, {"member": "AlMe2F (Z = Me)", "note": "It's within the check. The dimer is bridged by 2 F.", "ωB97M-V": 183.6, "PBE0-D3(BJ)": 180.6, "r²SCAN-D4": 189.6, "ωB97M(2)": 180.0, "CCSD(T)": 186.5}, {"member": "AlFCl2 (Z = Cl)", "note": "It's within the check. The dimer is bridged by 2 F.", "ωB97M-V": 189.1, "PBE0-D3(BJ)": 186.3, "r²SCAN-D4": 193.8, "ωB97M(2)": 185.7, "CCSD(T)": 191.4}], "agreement": {"margin": 4.0, "all methods": {"on_each_member's_sign": {"agree": 3, "disagree": 0}, "on_each_pair's_order": {"agree": 2, "disagree": 0, "too_close_to_tell": 1}}, "PBE0-D3(BJ) against ωB97M-V": {"on_each_member's_sign": {"agree": 3, "disagree": 0}, "on_each_pair's_order": {"agree": 2, "disagree": 0, "too_close_to_tell": 1}, "mean_difference": -2.53, "mean_absolute_difference_as_percent_of_the_mean_size": 1.4, "mean_absolute_difference_in_changes_between_members_as_percent_of_their_mean_size": 14.1}, "r²SCAN-D4 against ωB97M-V": {"on_each_member's_sign": {"agree": 3, "disagree": 0}, "on_each_pair's_order": {"agree": 2, "disagree": 0, "too_close_to_tell": 1}, "mean_difference": 6.13, "mean_absolute_difference_as_percent_of_the_mean_size": 3.3, "mean_absolute_difference_in_changes_between_members_as_percent_of_their_mean_size": 35.3}, "ωB97M(2) against ωB97M-V": {"on_each_member's_sign": {"agree": 3, "disagree": 0}, "on_each_pair's_order": {"agree": 2, "disagree": 0, "too_close_to_tell": 1}, "mean_difference": -3.2, "mean_absolute_difference_as_percent_of_the_mean_size": 1.7, "mean_absolute_difference_in_changes_between_members_as_percent_of_their_mean_size": 11.8}, "CCSD(T) against ωB97M-V": {"on_each_member's_sign": {"agree": 3, "disagree": 0}, "on_each_pair's_order": {"agree": 2, "disagree": 0, "too_close_to_tell": 1}, "mean_difference": 3.0, "mean_absolute_difference_as_percent_of_the_mean_size": 1.6, "mean_absolute_difference_in_changes_between_members_as_percent_of_their_mean_size": 17.6}}}]}